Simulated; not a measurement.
{"formula": "Sr2PaH8", "space_group": "Immm", "property": "band gap", "method": {"name": "HSE06, without phonons or spin–orbit coupling", "program": "dft", "known_error": "We have no test on such magnets, and in our tests on four magnetic dioxides of actinides HSE06 missed the measured gap by 0.3 eV on average."}, "notes": ["The least direct gap is taken within one spin.", "HSE06 with spin–orbit coupling isn't set up here for magnets.", "Spin–orbit coupling, which is left out, splits a partly filled f shell, and may change this gap markedly.", "Coordinates of k are in the reciprocal axes of the conventional cell.", "The remaining notes are on the crystal's structure and ground state.", "Few compounds of Pa have been made, so a missing competing phase is likelier than usual.", "A partly filled 5f shell has several states in r²SCAN, and a calculation can end in one that is up to 0.1 eV per atom above the lowest, with another gap and another ranking of the magnetic orders. In our tests, r²SCAN's volumes for metals with moments on uranium, plutonium or americium ran from 6% too small to 15% too large.", "The ground state's moments on protactinium are the spins alone, without the orbital moments that spin–orbit coupling brings. The real moments on protactinium, and their order, may be quite different, and in many such metals they vanish.", "DFT can miss strong correlation in the 5f bands of protactinium, so the real states at the Fermi level may be quite different.", "r²SCAN can give a metal moments that are too large, or that the real one lacks, and can choose the wrong order."], "caution": "The crystal's structure or ground state is in some doubt; see the notes after the results.", "structure": {"cell": {"a": 3.721, "b": 5.943, "c": 11.552}, "sites": [["Sr", "4i", 0, 0, 0.3229], ["Pa", "2a", 0, 0, 0], ["H", "4h", 0, 0.2495, 0.5], ["H", "4j", 0.5, 0, 0.1361], ["H", "8l", 0, 0.2515, 0.1458]], "relaxed_in": "r²SCAN", "starting_structure": "a calculated one from the Alexandria database"}, "values": {"band_gap_eV": 1.1, "gap_type": "indirect", "valence_top_at": "zone-boundary point k = (0, 0, 1)", "conduction_bottom_at": "zone-boundary point k = (0.5, 0, 0.5)", "least_direct_gap_eV": 1.33, "least_direct_gap_at": "zone-boundary point k = (0.5, 0, 0.5)", "band_gap_with_spin_orbit_eV": null, "sizes_of_the_largest_moments_within_atomic_spheres_μB": {"Pa": 0.77}}, "ground_state": {"method": "r²SCAN", "program": "dft", "energy_above_hull_meV_per_atom": 0, "band_gap_eV": 0.0, "band_gap_with_spin_orbit_eV": 0.0, "magnetic_order": "ferromagnetic", "kind_of_order_is_decided_in_this_method": false}, "notes_on_the_results": {"notes": ["Both edges belong to the majority spin.", "The structure was relaxed as a metal's, since r²SCAN leaves it no gap.", "The remaining notes are on the crystal's structure and ground state.", "The magnetic order is undecided, since the lowest states are too close to rank with confidence.", "The ground state's bands, in r²SCAN, touch or overlap only slightly, and that functional can close a real gap.", "Spin–orbit coupling takes the ground state's density of states at the Fermi level from 0.06 to 0.13 per eV per atom."]}, "run_times": {"this_property": ["HSE06 single point with band energies, 3 runs (11 atoms, 112 k-points, spin-polarised): from 2.1 min to 18 min (both of those: bands at 6 k-points) on 16 vCPUs (Intel Xeon), summing to 33 min.", "PBEsol+U single point, 3 runs (11 atoms, 24 k-points, spin-polarised): 5 to 43 s each on 4 vCPUs (Intel Xeon), summing to 74 s.", "PBEsol+U search for the lowest filling of the orbitals (11 atoms, 24 k-points, spin-polarised, light settings): 45 s on 4 vCPUs (Intel Xeon).", "Together these used 9.0 vCPU-hours."]}}